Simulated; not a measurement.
{"formula": "C17H18FeO", "space_group": "P1", "property": "refractive index and optical absorption", "method": {"name": "r²SCAN+rVV10 by independent particles, moved to HSE06's gap, without excitons, local fields, phonons or spin–orbit coupling", "program": "dft"}, "notes": ["The onsets rest on HSE06's gap, which is too narrow in such crystals, and leave out excitons, which lower a real edge and so take back much of that error, or reverse it. In our two tests, that gap lay 0.3 and 0.4 eV above the measured edge of absorption."], "caution": "Some of these results are doubtful; see the notes after them.", "structure": {"cell": {"a": 7.757, "b": 9.393, "c": 9.697, "alpha": 101.48, "beta": 102.01, "gamma": 107.66}, "sites": [["Fe", "1a", -0.0045, 0.0024, -0.0025], ["Fe", "1a", 0.4604, 0.4028, 0.7439], ["H", "1a", 0.0822, 0.0851, 0.303], ["H", "1a", 0.0676, 0.6112, 0.7175], ["H", "1a", 0.0872, 0.5637, 0.1169], ["H", "1a", 0.0848, 0.2924, 0.7516], ["H", "1a", 0.1301, 0.4093, 0.46], ["H", "1a", 0.1162, 0.8263, 0.2241], ["H", "1a", 0.1531, 0.0624, 0.7685], ["H", "1a", 0.1847, 0.3149, 0.1731], ["H", "1a", 0.2674, 0.6265, 0.0334], ["H", "1a", 0.2741, 0.1035, 0.543], ["H", "1a", 0.3242, 0.8338, 0.7055], ["H", "1a", 0.3589, 0.2955, 0.9755], ["H", "1a", 0.381, 0.074, 0.0249], ["H", "1a", 0.3798, 0.7075, 0.5726], ["H", "1a", 0.3715, 0.356, 0.4363], ["H", "1a", 0.4119, 0.0319, 0.3306], ["H", "1a", 0.5009, 0.9738, 0.1852], ["H", "1a", 0.5596, 0.1476, 0.7754], ["H", "1a", 0.5624, 0.7256, 0.853], ["H", "1a", 0.5436, 0.3635, 0.2392], ["H", "1a", 0.6558, 0.5626, 0.0371], ["H", "1a", 0.6224, -0.0126, 0.9107], ["H", "1a", 0.6858, 0.7758, 0.4731], ["H", "1a", 0.682, 0.3319, 0.1222], ["H", "1a", 0.7156, 0.549, 0.6029], ["H", "1a", 0.7168, 0.2788, 0.2876], ["H", "1a", 0.7434, 0.1188, 0.4775], ["H", "1a", 0.7357, 0.8852, 0.1427], ["H", "1a", 0.8064, 0.0563, 0.6352], ["H", "1a", 0.8361, 0.4225, 0.8129], ["H", "1a", 0.803, 0.6201, 0.2727], ["H", "1a", 0.8269, 0.8192, 0.7069], ["H", "1a", 0.8568, 0.6786, 0.9218], ["H", "1a", 0.9286, 0.0426, 0.503], ["H", "1a", 0.9037, 0.2512, 0.9284], ["H", "1a", 0.9262, 0.3693, 0.522], ["C", "1a", 0.043, 0.4624, 0.5115], ["C", "1a", 0.0528, 0.2166, 0.1356], ["C", "1a", 0.1125, 0.7262, 0.4935], ["C", "1a", 0.1206, 0.9824, 0.8335], ["C", "1a", 0.1464, 0.8612, 0.0199], ["C", "1a", 0.1655, 0.5804, 0.6606], ["C", "1a", 0.2137, 0.821, 0.1582], ["C", "1a", 0.2204, 0.385, 0.8038], ["C", "1a", 0.2209, 0.6559, 0.1311], ["C", "1a", 0.2422, 0.9871, 0.9686], ["C", "1a", 0.2665, 0.7249, 0.6178], ["C", "1a", 0.2849, 0.5263, 0.7635], ["C", "1a", 0.3659, 0.3864, 0.922], ["C", "1a", 0.3732, 0.6648, 0.2616], ["C", "1a", 0.4041, 0.2036, 0.5844], ["C", "1a", 0.4142, 0.9302, 0.2544], ["C", "1a", 0.4553, 0.3351, 0.5284], ["C", "1a", 0.4725, 0.6143, 0.8571], ["C", "1a", 0.4946, 0.8305, 0.3307], ["C", "1a", 0.5223, 0.5281, 0.9547], ["C", "1a", 0.5572, 0.2255, 0.7073], ["C", "1a", 0.6392, 0.4385, 0.617], ["C", "1a", 0.6535, 0.8712, 0.4398], ["C", "1a", 0.6851, 0.3657, 0.2379], ["C", "1a", 0.7029, 0.3706, 0.7275], ["C", "1a", 0.7544, 0.0444, -0.003], ["C", "1a", 0.7889, 0.0314, 0.5167], ["C", "1a", 0.8132, 0.9906, 0.1202], ["C", "1a", 0.8256, 0.5247, 0.3125], ["C", "1a", 0.9029, 0.1838, 0.0065], ["C", "1a", 0.9493, 0.8528, 0.8001], ["C", "1a", 0.9652, 0.7785, 0.9146], ["C", "1a", 0.9788, 0.5633, 0.4262], ["C", "1a", 0.9973, 0.0971, 0.2055], ["O", "1a", 0.0991, 0.8406, 0.4575], ["O", "1a", 0.3938, 0.555, 0.3034]], "relaxed_in": "r²SCAN+rVV10", "starting_structure": "a measured one from the Crystallography Open Database"}, "values": {"refractive_index_at_long_wavelengths": 1.76, "electronic_permittivity": 3.1, "refractive_index_at_589_nm": 1.79, "refractive_index_at_589_nm_by_polarisation": {"at 38° from c": 1.73, "at 31° from a": 1.82, "at 43° from b": 1.83}, "birefringence_at_long_wavelengths": 0.079, "birefringence_at_589_nm": 0.096, "abbe_number": 32, "onset_of_direct_absorption_at_1_per_μm_eV": 3.4, "onset_above_band_gap_eV": 0.04, "onset_of_direct_absorption_at_10_per_μm_eV": 5.13, "direct_absorption_at_589_nm_per_μm": 0, "efficiency_of_an_ideal_solar_cell_0.5_μm_thick_by_direct_absorption_percent": 0.8}, "ground_state": {"method": "r²SCAN+rVV10", "program": "dft", "energy_above_hull_meV_per_atom": 182, "magnetic_order": "none"}, "notes_on_the_results": {"notes": ["The shift to HSE06's gap, of 1.46 eV, is probably set by d or f levels. It would then be false for the other transitions, and this spectrum far from the real one.", "Every transition is moved up by 1.46 eV, which makes the least direct gap 3.39 eV, as in HSE06. The band gap in HSE06 is 3.37 eV, and without phonons nothing is absorbed between the two.", "The transition across r²SCAN+rVV10's least direct gap, at Γ, is forbidden or nearly so: its Kane energy 2|p|²/m is under 0.01 eV. No transition at that point up to 3.0 eV higher has a mean Kane energy of 1 eV.", "Some polarisation reaches 1 per μm at 3.39 eV, but from 4.24 to 4.69 eV none does, and only at 5.07 eV do they all. The first polarisation lies at 36° from b and the last at 38° from b, 40° apart. In between, the strongest absorption falls back to 0.00 per μm, at 4.39 eV.", "Up to 10 eV, the mean ε₂, smoothed by 0.1 eV, has peaks of 1.8 at 5.4 eV, 5.5 at 6.7 eV and 3.7 at 8.9 eV.", "A weaker band lies below the main absorption, and the onset at 1 per μm may be either's.", "If this gap lies between the filled and the empty d levels of Fe, HSE06 may overstate it, since in pyrite it sets such levels over 1 eV farther apart than GW does (Zhang and Jiang, 2021, Front. Chem. 9, 747972). The onsets would then be too high, and the index too low.", "The remaining notes are on the crystal's structure and ground state.", "Its volume ends 5% smaller than in the measured structure from which it began. The calculation leaves out thermal and zero-point expansion.", "In our tests on crystals of molecules, so narrow a gap in r²SCAN+rVV10 was typically 40 to 50% narrower than HSE06's."], "on_the_method": {"known_error": "In our test on pyrite, in which so large a shift was set by d levels, this method put the edge of absorption over 1 eV too high."}}, "run_times": {"this_property": ["HSE06 single point with band energies (74 atoms, 18 k-points, bands at 6 k-points): 1.8 min on 32 vCPUs (Intel Xeon).", "r²SCAN+rVV10 single point with independent-particle optics (74 atoms, 36 k-points, 282 bands, k·p interpolation between the k-points): 55 s on 16 vCPUs (AMD EPYC).", "r²SCAN+rVV10 single point with independent-particle optics (74 atoms, 36 k-points, 1 k-point for the optics, 103 empty bands): 1.7 min on 16 vCPUs (Intel Xeon).", "Together these used 99 vCPU-minutes."]}}